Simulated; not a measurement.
{"formula": "MgPd7Cu4", "space_group": "P-1", "property": "plasma frequency and Fermi velocity", "method": {"name": "r²SCAN", "program": "The DFT code and BoltzTraP2 26.3.1", "known_error": "In our tests on 28 metals, its plasma frequencies missed the measured ones by 13% in the median and were mostly too high, most of all in the magnets Fe and FeSn, at 1.7 and 2.6 times the measured."}, "notes": ["BoltzTraP2 interpolated the bands from 16101 irreducible k-points. The sums over the Fermi surface are at 300 K, without spin–orbit coupling. The plasma frequency is Drude's, unscreened. All electrons are taken to have one mean free path λ, which isn't calculated. Correlations that make electrons heavier are left out."], "structure": {"cell": {"a": 4.722, "b": 5.367, "c": 7.143, "alpha": 76.92, "beta": 72.07, "gamma": 88.86}, "sites": [["Mg", "1a", 0, 0, 0], ["Pd", "1c", 0, 0.5, 0], ["Pd", "2i", 0.1694, 0.9182, 0.3397], ["Pd", "2i", 0.3242, 0.3333, 0.6609], ["Pd", "2i", 0.4941, 0.7488, 0.9969], ["Cu", "2i", 0.1674, 0.4176, 0.3315], ["Cu", "2i", 0.3417, 0.8286, 0.6612]], "relaxed_in": "r²SCAN", "starting_structure": "a calculated one from the Alexandria database"}, "values": {"plasma_frequency_eV": 4.15, "rms_fermi_velocity_1e5_m_per_s": 4.96, "resistivity_times_mean_free_path_1e-16_ohm_m2": 16.2, "lowest_plasma_frequency_eV": 3.54, "highest_plasma_frequency_eV": 4.79, "resistivity_times_mean_free_path_along_best_axis_1e-16_ohm_m2": 13.2, "resistivity_times_mean_free_path_along_worst_axis_1e-16_ohm_m2": 21.4}, "ground_state": {"method": "r²SCAN", "program": "dft", "energy_above_hull_meV_per_atom": 39, "magnetic_order": "none"}, "notes_on_the_results": {"notes": ["The plasma frequency is 4.79 eV at 15° from [11−1], 4.02 at 23° from [1−1−1] and 3.54 at 15° from [101], with a root mean square of 4.15. On their own k-mesh, these sums have 0.37 states per eV and atom at the Fermi level.", "The resistivity times λ is 13.2 × 10⁻¹⁶ Ω m² at 10° from [11−1], 16.0 at 22° from [1−10] and 21.4 at 12° from [101], with a harmonic mean of 16.2."]}, "run_times": {"this_property": ["r²SCAN single point with band energies, 40 runs (12 atoms, 280 k-points): from 22 s (bands at 642 k-points) to 85 s (bands at 700 k-points) on 16 vCPUs, summing to 25 min.", "BoltzTraP2, band interpolation and Boltzmann transport, 3 runs (12 atoms): from 9 s (8 bands, 242 irreducible k-points) to 21 s (9 bands, 1,924 irreducible k-points) on 4 vCPUs (Intel Xeon), summing to 41 s.", "BoltzTraP2, band interpolation and Boltzmann transport, 2 runs (12 atoms, 9 bands): 85 s (5,475 irreducible k-points) and 13 min (16,101 irreducible k-points) on 32 vCPUs.", "Together these used 15 vCPU-hours."]}}